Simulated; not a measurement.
{"material": "amorphous Zr₀.₈Hf₀.₂O₂ on monolayer MoTe₂", "family": "amorphous insulators on monolayer channels", "design": {"channel": "MoTe2", "host": "Zr", "guest": "Hf", "share": 0.2, "nitrogen": 0}, "what": "one periodic stack of amorphous Zr₀.₈Hf₀.₂O₂ and monolayer MoTe₂, with two interfaces", "formula": "Hf9Mo12Zr36H8O94Te24", "method": "A stack is periodic, with one perfect trigonal prismatic sheet of 12 formula units between the two faces of a film of the insulator. The film was melted and quenched alone by the learned potential PET-MAD, with every mass set to 25 u, and four hydrogens on each face, which extra anions balance (two H₂O in an oxide). Restraints kept it within 21 Å, the anions apart, and each hydrogen on an anion near its face. That potential, with D3's dispersion, laid the sheet on the film and set the stack's height. Then r²SCAN+rVV10 relaxed its atoms for up to about eight steps at Γ, and r²SCAN at one other k-point lined up the sheet and the film's middle by the potentials at their atoms. The insulator's edges are medians over 6 cells of the glass alone, which PET-MAD quenched and r²SCAN relaxed. They are from PBE0 with 1/ε∞ of exact exchange, in one snapshot of PET-MAD's zero-point and 300 K vibrations. The sheet is cut from the 2H crystal, as r²SCAN+rVV10 relaxes that. Its edges are the free sheet's in HSE06, each moved as spin–orbit coupling moves r²SCAN's. The code is our DFT code, but for the crystal, the spin–orbit shifts and the glass's ε∞, which are VASP's.", "check_against_measurements": {"summary": "This method failed its check, against 20 barriers for holes by photoemission on MoS₂ and WS₂ of one or more layers. A change of insulator was 1.31 eV off (root mean square), where 0.5 was allowed and predicting no change gives 1.28. The values were 1.0 eV off, and the worst, one each of TiO₂ and ZnO, 2.5 eV. Three changes of channel on silica were 0.95 eV off, against 0.57. Six conduction edges by internal photoemission were from 0.4 eV too low to 1.4 eV too high. These figures are from before hydrogen was tethered to the anions in the melt. The channel's gap, which the barrier for electrons subtracts, is unchecked, as are the density, the permittivity and the bonds.", "properties": {}}, "caveats": ["The barriers rest on the dipoles of the film's faces, which the potential and the assumed amount of hydrogen set, and the standard errors leave that out. The potential feels no long-range field, and nothing keeps a film unpolarised. So a stack's barriers are for the film's middle, between faces whose own can differ by 2 eV. An insulator that is grown on a sheet may meet it quite differently, and its screening of the sheet's gap isn't included.", "A stack has a gap if r²SCAN gives it over 0.3 eV at its one k-point. The others are averaged in, and the mean is unsound if they are the majority.", "By our own rule, a cell is partly crystallised if its cations' strongest Bragg peak is over half a perfect crystal's. Glassy ones have 0.15 to 0.4 of it, and some lie between.", "The hybrid's gaps of these glasses can miss those of real films by about 2 eV either way. Silica's is 9.9 eV against a measured 8.9 (Afanas'ev and Stesmans, 2000).", "The quick quench leaves defects in some films, such as molecules of water, or silicon with under four anions."], "this_stack": {"electron_barrier_ev": 1.642, "hole_barrier_ev": 2.508, "r2scan_gap_at_one_k_point_ev": 1.524}, "mean_of_all_stacks": {"electron_barrier_ev": 1.319, "hole_barrier_ev": 2.832, "percent_with_a_gap": 100.0}, "partly_crystallised": false, "strongest_bragg_peak_of_the_cations": 0.356, "closest_pair_across_without_hydrogen": {"atoms": "Te–O", "angstrom": 3.05}, "hydrogens_on_no_anion": 0, "quench_ps": 13.8, "structure_from_learned_potential": {"lattice_angstrom": [[12.271, 0.0, 0.0], [-6.135, 10.627, 0.0], [0.0, 0.0, 23.79]], "sites_fractional": [["Mo", 0.1448, 0.6404, 0.068], ["Te", 0.8144, 0.3103, 0.9937], ["Te", 0.8161, 0.3117, 0.1453], ["Mo", 0.3145, 0.9778, 0.0683], ["Te", 0.979, 0.642, 0.9922], ["Te", 0.982, 0.6439, 0.144], ["Mo", 0.1493, 0.1436, 0.0698], ["Te", 0.8144, 0.8111, 0.9943], ["Te", 0.816, 0.8092, 0.1455], ["Mo", 0.3151, 0.4778, 0.0682], ["Te", 0.9805, 0.1416, 0.9958], ["Te", 0.9836, 0.145, 0.1458], ["Mo", 0.4813, 0.8103, 0.0684], ["Te", 0.1467, 0.4745, 0.9928], ["Te", 0.1487, 0.4771, 0.1439], ["Mo", 0.4822, 0.311, 0.07], ["Te", 0.1478, 0.9772, 0.9929], ["Te", 0.1486, 0.9758, 0.1445], ["Mo", 0.6479, 0.6442, 0.0698], ["Te", 0.3154, 0.3096, 0.9935], ["Te", 0.3153, 0.3122, 0.1445], ["Mo", 0.8163, 0.9766, 0.0717], ["Te", 0.4825, 0.6449, 0.9923], ["Te", 0.4801, 0.6446, 0.1441], ["Mo", 0.6486, 0.1457, 0.0704], ["Te", 0.3112, 0.8083, 0.9938], ["Te", 0.3127, 0.8087, 0.1414], ["Mo", 0.8143, 0.4769, 0.0693], ["Te", 0.4828, 0.1447, 0.9938], ["Te", 0.4797, 0.1423, 0.145], ["Mo", 0.9818, 0.8102, 0.0686], ["Te", 0.6475, 0.4774, 0.9941], ["Te", 0.6491, 0.4778, 0.1462], ["Mo", 0.9812, 0.3101, 0.0696], ["Te", 0.6535, 0.9806, 0.9967], ["Te", 0.6462, 0.9764, 0.1456], ["Hf", 0.7571, 0.3423, 0.7193], ["O", 0.8974, 0.5429, 0.3022], ["O", 0.6043, 0.7464, 0.3909], ["O", 0.3698, 0.9046, 0.2623], ["O", 0.998, 0.3321, 0.4954], ["Zr", 0.905, 0.5045, 0.8259], ["Zr", 0.4899, 0.8016, 0.8282], ["O", 0.2438, 0.7907, 0.6519], ["Zr", 0.2812, 0.1856, 0.5657], ["Hf", 0.5393, 0.3971, 0.6374], ["Zr", 0.3382, 0.6006, 0.4921], ["O", 0.6245, 0.0088, 0.4756], ["O", 0.6012, 0.3722, 0.4616], ["Zr", 0.2375, 0.895, 0.5867], ["O", 0.0377, 0.7555, 0.4469], ["O", 0.4569, 0.7799, 0.468], ["O", 0.0142, 0.7422, 0.7104], ["Zr", 0.2298, 0.5524, 0.7793], ["O", 0.3685, 0.0574, 0.4138], ["O", 0.1811, 0.6624, 0.2464], ["Zr", 0.4546, 0.5587, 0.3697], ["O", 0.1783, 0.5896, 0.7036], ["O", 0.6648, 0.8346, 0.8384], ["O", 0.8937, 0.8273, 0.7646], ["O", 0.1324, 0.1789, 0.5109], ["Zr", 0.7248, 0.4807, 0.3256], ["O", 0.0592, 0.4645, 0.819], ["O", 0.9705, 0.3352, 0.3384], ["O", 0.8261, 0.5211, 0.7563], ["O", 0.2704, 0.4887, 0.4082], ["O", 0.6364, 0.512, 0.701], ["O", 0.167, 0.3278, 0.7793], ["O", 0.1739, 0.5819, 0.4733], ["O", 0.6504, 0.7173, 0.7343], ["O", 0.0481, 0.5432, 0.5818], ["O", 0.5763, 0.2761, 0.751], ["Hf", 0.967, 0.0127, 0.4921], ["O", 0.4434, 0.2016, 0.6198], ["O", 0.8358, 0.3099, 0.7868], ["O", 0.4224, 0.8786, 0.3637], ["Zr", 0.2443, 0.3129, 0.4442], ["O", 0.9639, 0.5133, 0.4312], ["O", 0.7391, 0.421, 0.8636], ["Zr", 0.8368, 0.6892, 0.5636], ["Zr", 0.466, 0.2526, 0.4005], ["O", 0.467, 0.9102, 0.8865], ["Zr", 0.8511, 0.421, 0.5904], ["O", 0.8627, 0.0778, 0.4537], ["O", 0.0154, 0.6942, 0.8304], ["O", 0.8097, 0.2526, 0.428], ["Zr", 0.8065, 0.1708, 0.5101], ["O", 0.3011, 0.7417, 0.7917], ["O", 0.1835, 0.4187, 0.6276], ["Zr", 0.322, 0.6017, 0.6445], ["O", 0.4667, 0.5453, 0.4597], ["Zr", 0.0542, 0.6352, 0.6583], ["Zr", 0.3441, 0.9983, 0.3296], ["O", 0.2342, 0.0207, 0.5256], ["O", 0.3867, 0.3279, 0.6947], ["Zr", 0.5705, 0.129, 0.626], ["O", 0.1635, 0.2063, 0.6171], ["O", 0.2458, 0.4125, 0.5152], ["O", 0.629, 0.8266, 0.5709], ["O", 0.1895, 0.1394, 0.7371], ["Hf", 0.7765, 0.3921, 0.4489], ["O", 0.8635, 0.5906, 0.6336], ["O", 0.6746, 0.3321, 0.6365], ["Zr", 0.4983, 0.5398, 0.7455], ["Zr", 0.8372, 0.1194, 0.6459], ["Hf", 0.5242, 0.8897, 0.5395], ["O", 0.2387, 0.816, 0.5075], ["O", 0.3647, 0.6857, 0.5671], ["O", 0.1839, 0.0283, 0.3123], ["Hf", 0.5737, 0.8979, 0.4035], ["Zr", 0.082, 0.2988, 0.5624], ["O", 0.9478, 0.0561, 0.3288], ["O", 0.872, 0.8876, 0.4228], ["O", 0.3168, 0.4951, 0.7178], ["O", 0.1076, 0.0182, 0.4307], ["Zr", 0.0631, 0.6421, 0.5078], ["Zr", 0.7528, 0.7099, 0.4072], ["O", 0.4429, 0.1802, 0.3205], ["O", 0.9222, 0.8666, 0.5374], ["O", 0.8023, 0.5622, 0.3992], ["Zr", 0.1983, 0.3044, 0.6925], ["O", 0.3916, 0.6368, 0.3157], ["O", 0.436, 0.9744, 0.5778], ["Zr", 0.3306, 0.1152, 0.7006], ["O", 0.916, 0.1013, 0.5618], ["O", 0.9014, 0.2809, 0.593], ["Hf", 0.0088, 0.9514, 0.3579], ["Zr", 0.6263, 0.7738, 0.6489], ["O", 0.2529, 0.9436, 0.75], ["O", 0.7206, 0.1698, 0.6831], ["Zr", 0.2057, 0.9255, 0.4531], ["Zr", 0.5459, 0.4686, 0.5081], ["O", 0.7171, 0.6474, 0.4866], ["O", 0.7806, 0.7462, 0.6366], ["Zr", 0.5597, 0.3259, 0.8276], ["O", 0.181, 0.8306, 0.3556], ["O", 0.0791, 0.2596, 0.4064], ["Hf", 0.0711, 0.847, 0.7849], ["O", 0.6194, 0.5636, 0.3416], ["O", 0.8644, 0.5425, 0.5219], ["Zr", 0.9728, 0.2576, 0.7875], ["O", 0.8599, 0.077, 0.7961], ["O", 0.1007, 0.9912, 0.8353], ["O", 0.6774, 0.0664, 0.5831], ["O", 0.702, 0.0266, 0.354], ["Zr", 0.285, 0.7164, 0.3165], ["O", 0.9102, 0.7664, 0.3434], ["O", 0.4554, 0.7779, 0.676], ["O", 0.9195, 0.4402, 0.6749], ["Zr", 0.814, 0.6676, 0.7061], ["O", 0.055, 0.2085, 0.8621], ["Zr", 0.7746, 0.8991, 0.7725], ["O", 0.757, 0.9489, 0.6869], ["O", 0.5796, 0.1531, 0.8559], ["O", 0.4127, 0.6102, 0.8082], ["Hf", 0.3702, 0.8616, 0.7231], ["O", 0.0528, 0.7541, 0.5786], ["O", 0.3676, 0.2602, 0.4773], ["O", 0.6539, 0.521, 0.5775], ["O", 0.6601, 0.3273, 0.3702], ["O", 0.3666, 0.2258, 0.842], ["O", 0.2258, 0.0287, 0.6346], ["O", 0.7396, 0.2965, 0.5251], ["O", 0.4537, 0.041, 0.6899], ["O", 0.9893, 0.2219, 0.7006], ["O", 0.3827, 0.3554, 0.3775], ["O", 0.5426, 0.472, 0.8097], ["O", 0.4874, 0.5871, 0.6464], ["O", 0.4188, 0.3753, 0.5725], ["Zr", 0.1918, 0.1713, 0.8209], ["O", 0.134, 0.5929, 0.3583], ["O", 0.5327, 0.918, 0.7669], ["Zr", 0.8771, 0.1476, 0.3735], ["Zr", 0.0755, 0.4302, 0.4143], ["Zr", 0.0038, 0.6592, 0.3691], ["H", 0.2158, 0.1139, 0.3], ["H", 0.4554, 0.9321, 0.2513], ["H", 0.9554, 0.3828, 0.3104], ["H", 0.0919, 0.6037, 0.2481], ["H", 0.5275, 0.9387, 0.9167], ["H", 0.6524, 0.1606, 0.8366], ["H", 0.99, 0.1369, 0.8819], ["H", 0.5232, 0.062, 0.8625]]}, "structure_after_r2scan": {"lattice_angstrom": [[12.271, 0.0, 0.0], [-6.135, 10.627, 0.0], [0.0, 0.0, 23.79]], "sites_fractional": [["Mo", 0.131, 0.5928, 0.073], ["Te", 0.8002, 0.2616, 0.9973], ["Te", 0.7998, 0.2628, 0.1494], ["Mo", 0.2995, 0.9275, 0.0734], ["Te", 0.965, 0.5938, 0.9969], ["Te", 0.9649, 0.5932, 0.1484], ["Mo", 0.1334, 0.0943, 0.0744], ["Te", 0.8001, 0.762, 0.9979], ["Te", 0.8007, 0.7606, 0.15], ["Mo", 0.2991, 0.4284, 0.0736], ["Te", 0.9666, 0.0936, 0.9994], ["Te", 0.9673, 0.0953, 0.1505], ["Mo", 0.4662, 0.7603, 0.0723], ["Te", 0.132, 0.4267, 0.9975], ["Te", 0.1327, 0.4285, 0.1496], ["Mo", 0.4656, 0.2634, 0.0745], ["Te", 0.1332, 0.9284, 0.9977], ["Te", 0.1335, 0.9264, 0.1496], ["Mo", 0.6332, 0.5959, 0.0737], ["Te", 0.2985, 0.2611, 0.9983], ["Te", 0.2988, 0.2624, 0.1501], ["Mo", 0.8019, 0.9277, 0.075], ["Te", 0.4661, 0.594, 0.997], ["Te", 0.4661, 0.5956, 0.149], ["Mo", 0.634, 0.0974, 0.0737], ["Te", 0.2975, 0.7596, 0.9973], ["Te", 0.2999, 0.7589, 0.1471], ["Mo", 0.7984, 0.4276, 0.0728], ["Te", 0.4655, 0.097, 0.9988], ["Te", 0.4661, 0.096, 0.1487], ["Mo", 0.9662, 0.7609, 0.0733], ["Te", 0.6309, 0.4282, 0.9979], ["Te", 0.6342, 0.43, 0.1498], ["Mo", 0.9661, 0.2611, 0.074], ["Te", 0.6375, 0.9298, 0.0003], ["Te", 0.6317, 0.9278, 0.149], ["Hf", 0.7613, 0.3519, 0.7185], ["O", 0.9011, 0.5454, 0.3063], ["O", 0.6057, 0.7603, 0.3875], ["O", 0.3611, 0.9128, 0.2623], ["O", 0.0031, 0.3452, 0.4934], ["Zr", 0.9102, 0.5156, 0.8252], ["Zr", 0.4935, 0.8151, 0.8273], ["O", 0.2501, 0.8014, 0.6494], ["Zr", 0.2869, 0.1974, 0.5639], ["Hf", 0.5452, 0.4097, 0.6356], ["Zr", 0.3449, 0.6135, 0.4898], ["O", 0.6308, 0.0196, 0.4732], ["O", 0.6047, 0.3824, 0.4627], ["Zr", 0.2427, 0.9071, 0.5847], ["O", 0.0347, 0.7633, 0.4493], ["O", 0.4611, 0.7932, 0.4659], ["O", 0.0213, 0.7526, 0.7099], ["Zr", 0.2356, 0.5638, 0.778], ["O", 0.3706, 0.0694, 0.4117], ["O", 0.1533, 0.6905, 0.2572], ["Zr", 0.4578, 0.5701, 0.3662], ["O", 0.1846, 0.6009, 0.7018], ["O", 0.6675, 0.8457, 0.8356], ["O", 0.8999, 0.8368, 0.7632], ["O", 0.1372, 0.1924, 0.5088], ["Zr", 0.7271, 0.4901, 0.3259], ["O", 0.0639, 0.4754, 0.8168], ["O", 0.9719, 0.3524, 0.338], ["O", 0.8321, 0.5316, 0.7548], ["O", 0.2771, 0.5048, 0.4064], ["O", 0.642, 0.5225, 0.6998], ["O", 0.1714, 0.3393, 0.7773], ["O", 0.1777, 0.5905, 0.475], ["O", 0.658, 0.7284, 0.7326], ["O", 0.0537, 0.5544, 0.5811], ["O", 0.5804, 0.2859, 0.7496], ["Hf", 0.9724, 0.0248, 0.4903], ["O", 0.4498, 0.2143, 0.6171], ["O", 0.8399, 0.3186, 0.7854], ["O", 0.4172, 0.8852, 0.3622], ["Zr", 0.2485, 0.3249, 0.4419], ["O", 0.9677, 0.5251, 0.4301], ["O", 0.7432, 0.4306, 0.8616], ["Zr", 0.8443, 0.7023, 0.5626], ["Zr", 0.469, 0.2638, 0.4007], ["O", 0.4689, 0.9178, 0.8881], ["Zr", 0.8567, 0.4315, 0.5903], ["O", 0.8701, 0.091, 0.4509], ["O", 0.0205, 0.7053, 0.8295], ["O", 0.8124, 0.2648, 0.4274], ["Zr", 0.8116, 0.1817, 0.508], ["O", 0.3059, 0.7535, 0.7895], ["O", 0.1915, 0.4316, 0.6253], ["Zr", 0.3292, 0.6141, 0.643], ["O", 0.4745, 0.5597, 0.4568], ["Zr", 0.0606, 0.6462, 0.6574], ["Zr", 0.3356, 0.0149, 0.3266], ["O", 0.2384, 0.0328, 0.5241], ["O", 0.3923, 0.3401, 0.6927], ["Zr", 0.5764, 0.1414, 0.6228], ["O", 0.169, 0.2189, 0.6149], ["O", 0.2524, 0.4249, 0.5129], ["O", 0.636, 0.839, 0.5697], ["O", 0.1966, 0.1525, 0.7354], ["Hf", 0.781, 0.4045, 0.4497], ["O", 0.8701, 0.6018, 0.6329], ["O", 0.6806, 0.3449, 0.6359], ["Zr", 0.5041, 0.5511, 0.7442], ["Zr", 0.8429, 0.1299, 0.6438], ["Hf", 0.531, 0.9016, 0.5376], ["O", 0.2418, 0.8269, 0.5054], ["O", 0.3741, 0.697, 0.5653], ["O", 0.1842, 0.0512, 0.3047], ["Hf", 0.5744, 0.9104, 0.4007], ["Zr", 0.0884, 0.3122, 0.5603], ["O", 0.9541, 0.0664, 0.3304], ["O", 0.8781, 0.8972, 0.4219], ["O", 0.3223, 0.5065, 0.7163], ["O", 0.1123, 0.0337, 0.4295], ["Zr", 0.0674, 0.6523, 0.5072], ["Zr", 0.7543, 0.722, 0.4063], ["O", 0.4424, 0.1942, 0.3195], ["O", 0.9288, 0.88, 0.5365], ["O", 0.8037, 0.5733, 0.3998], ["Zr", 0.2031, 0.3157, 0.6908], ["O", 0.3887, 0.6394, 0.3095], ["O", 0.4412, 0.9852, 0.575], ["Zr", 0.3372, 0.1269, 0.6993], ["O", 0.9215, 0.1137, 0.5592], ["O", 0.9093, 0.2929, 0.592], ["Hf", 0.0166, 0.9594, 0.3563], ["Zr", 0.6337, 0.7859, 0.6476], ["O", 0.2595, 0.9557, 0.7478], ["O", 0.7259, 0.1812, 0.6799], ["Zr", 0.2057, 0.9351, 0.451], ["Zr", 0.553, 0.4843, 0.5069], ["O", 0.7232, 0.6619, 0.4864], ["O", 0.7875, 0.7577, 0.6352], ["Zr", 0.5635, 0.3355, 0.8266], ["O", 0.1651, 0.8684, 0.3616], ["O", 0.0851, 0.2775, 0.4035], ["Hf", 0.0764, 0.8572, 0.784], ["O", 0.6229, 0.5751, 0.341], ["O", 0.8683, 0.5506, 0.5212], ["Zr", 0.9783, 0.268, 0.7869], ["O", 0.8693, 0.0869, 0.7951], ["O", 0.1066, 0.0026, 0.8334], ["O", 0.683, 0.0766, 0.5808], ["O", 0.7059, 0.0407, 0.3531], ["Zr", 0.2925, 0.7286, 0.313], ["O", 0.9071, 0.773, 0.3419], ["O", 0.4627, 0.7903, 0.6747], ["O", 0.9248, 0.4502, 0.6743], ["Zr", 0.8201, 0.6776, 0.7049], ["O", 0.0628, 0.2224, 0.862], ["Zr", 0.7812, 0.9093, 0.7714], ["O", 0.7632, 0.9605, 0.6858], ["O", 0.5773, 0.1602, 0.8553], ["O", 0.4184, 0.6236, 0.8062], ["Hf", 0.3764, 0.8746, 0.7215], ["O", 0.0577, 0.7656, 0.5775], ["O", 0.3701, 0.27, 0.4751], ["O", 0.6609, 0.5339, 0.5764], ["O", 0.6615, 0.3374, 0.3703], ["O", 0.371, 0.2346, 0.8397], ["O", 0.2323, 0.0413, 0.6331], ["O", 0.7432, 0.3058, 0.5254], ["O", 0.4602, 0.0525, 0.6868], ["O", 0.9941, 0.2321, 0.6991], ["O", 0.3877, 0.369, 0.3763], ["O", 0.5452, 0.4811, 0.808], ["O", 0.4944, 0.599, 0.6451], ["O", 0.4255, 0.3876, 0.5701], ["Zr", 0.1969, 0.1825, 0.8198], ["O", 0.1505, 0.6264, 0.3638], ["O", 0.5362, 0.9333, 0.7664], ["Zr", 0.8833, 0.1612, 0.3715], ["Zr", 0.0817, 0.4461, 0.4133], ["Zr", 0.0055, 0.6748, 0.3695], ["H", 0.2086, 0.131, 0.2871], ["H", 0.4473, 0.9471, 0.2503], ["H", 0.929, 0.3919, 0.3204], ["H", 0.0713, 0.6174, 0.2624], ["H", 0.5297, 0.9443, 0.9184], ["H", 0.6474, 0.1634, 0.8349], ["H", 0.0006, 0.1531, 0.8841], ["H", 0.5208, 0.0699, 0.8645]]}, "definitions": "The barrier for holes is the channel's valence edge less the insulator's, and that for electrons is the insulator's conduction edge less the channel's. By our own rule, the glass's valence edge passes over one filled level for every 20 anions, which in oxides usually puts it 0.2 to 0.7 eV under the highest, and with nitrogen can put it further. Its conduction edge passes over up to as many empty levels that are spread over fewer than ten atoms.", "run_times": ["r²SCAN and HSE06 on the channel in our DFT code, 2 runs (3 to 12 atoms): 17 to 235 s each on 16 vCPUs (AMD EPYC, Intel Xeon).", "melt, quench and vibrations of the glass with PET-MAD, 6 runs (105 atoms): 776 to 2,480 s each on 4 vCPUs (AMD EPYC, Intel Xeon).", "r²SCAN relaxation of the glass in our DFT code, 6 runs (105 atoms): 126 to 591 s each on 16 vCPUs (AMD EPYC, Intel Xeon).", "levels of the glass in our DFT code, once with HSE06 and twice with dielectric-dependent PBE0, 6 runs (105 atoms): 230 to 538 s each on 16 vCPUs (AMD EPYC, Intel Xeon).", "melt and quench of the film with PET-MAD, 16 runs (147 atoms): 1,835 to 2,828 s each on 4 vCPUs (AMD EPYC).", "relaxation of the sheet on the film with PET-MAD and D3, 16 runs (183 atoms): 427 to 853 s each on 4 vCPUs (AMD EPYC).", "r²SCAN+rVV10 relaxation of the stack in our DFT code, 16 runs (183 atoms): 110 to 487 s each on 16 vCPUs (AMD EPYC, Intel Xeon)."]}